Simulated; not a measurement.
{"formula": "La2ZnMnO6", "space_group": "P2_1/c", "property": "magnetic ordering temperature, exchange couplings and magnons", "method": {"name": "r²SCAN+U (U = 1.7 eV on Mn) fit to collinear orders' energies, with a classical Monte Carlo", "program": "The DFT code and UppASD 6.0.2", "known_error": "On oxides and fluorides with a U it was mostly too low, and came within a quarter of the measured ordering temperature for 7 of 9 in our first test but only 1 of 11 in a second, where it gave 0.1 to 2 times the measured one, and it was far too high for a ferromagnetic iodide."}, "notes": ["These values belong to the calculated collinear order, which may well not be the real one, and another order would have others.", "The couplings are from the energies of collinear orders, with the relaxed crystal held. 17 runs were made, in cells of up to 40 atoms. The k-meshes have 16 to 36 points.", "The model leaves out anisotropy, which can hold a collinear order against a small gain.", "The Curie–Weiss temperature is much rougher than an ordering temperature, and can have the wrong sign where couplings compete.", "A coupling's neighbours are the number of such pairs that an atom of its first site has, on average.", "With the same couplings, quantum spins S would have mean-field and Curie–Weiss temperatures (S + 1)/S times as large as these classical ones.", "With a U the couplings and magnons may still be too strong. Classical spins order too low, which can hide that in the temperature.", "The remaining notes are on the crystal's structure and ground state.", "In our tests on oxides, the gap in r²SCAN with a U missed measured ones by 0.5 eV on average, and was about as often too wide as too narrow.", "r²SCAN+U can choose the wrong magnetic order, or give one to a crystal that really has none."], "caution": "Some of these results are doubtful; see the notes after them.", "structure": {"cell": {"a": 5.529, "b": 5.511, "c": 9.534, "beta": 125.23}, "sites": [["La", "4e", 0.2557, 0.0271, 0.7499], ["Zn", "2a", 0, 0, 0], ["Mn", "2d", 0.5, 0, 0.5], ["O", "4e", 0.1892, 0.0113, 0.2607], ["O", "4e", 0.2712, 0.7121, 0.038], ["O", "4e", 0.3288, 0.2305, 0.0388]], "relaxed_in": "r²SCAN+U (U = 1.7 eV on Mn)", "starting_structure": "a guess, made by putting other elements into another crystal's structure, and relaxing or resizing it with learned potentials"}, "values": {"neel_temperature_K": null, "mean_field_temperature_K": null, "curie_weiss_temperature_K": -8.8, "model_keeps_the_order": false, "magnon_bandwidth_meV": null, "mean_spins_with_what_they_induce_μB": {"Mn": 3.0}, "chief_couplings": [{"pair": "Mn–Mn", "distance_Å": 5.52, "neighbours": 2, "spins": "opposed", "J_meV": -0.53}, {"pair": "Mn–Mn", "distance_Å": 5.52, "neighbours": 2, "spins": "parallel", "J_meV": -0.09}, {"pair": "Mn–Mn", "distance_Å": 5.52, "neighbours": 4, "spins": "half opposed", "J_meV": -0.06}, {"pair": "Mn–Mn", "distance_Å": 5.52, "neighbours": 4, "spins": "half opposed", "J_meV": -0.03}, {"pair": "Mn–Mn", "distance_Å": 7.79, "neighbours": 2, "spins": "parallel", "J_meV": -0.1}, {"pair": "Mn–Mn", "distance_Å": 7.81, "neighbours": 2, "spins": "opposed", "J_meV": -0.23}]}, "ground_state": {"method": "r²SCAN+U", "program": "dft", "energy_above_hull_meV_per_atom": 0, "magnetic_order": "antiferromagnetic"}, "notes_on_the_results": {"notes": ["They are fitted to E = −Σ J e·e over pairs of unit vectors, so a positive J favours parallel spins. There are 6 couplings, out to 7.8 Å, which take in those of longer bonds. The fit has no separate term for one bond within that reach, at 7.81 Å, so its coupling is either missing or taken in by others. The fit misses the energies by 0.00 meV per spin, where those energies span 1.9 meV per spin. One of the orders lies 0.20 meV per spin below the calculated order.", "All of one atom's couplings add up to: Mn +1.16 meV. In such a sum each counts as positive where it favours this order. In the model, parallel spins lie 1.7 meV per spin above this order, with the structure held.", "Cooled in UppASD, the model ends in a spiral or canted state, 0.19 meV per spin below this order. That gain is 24.8% of the cooled state's energy. In that state the Mn–Mn pairs at 5.52 Å that are opposed in this order have a mean cosine of −0.33, and the Mn–Mn pairs at 7.79 Å that are parallel in this order have a mean cosine of −1.00.", "In a classical Monte Carlo (UppASD) the cooled state orders at 3.5 K, against 5.9 K in mean field. Since that state isn't the collinear order that was calculated, neither of its temperatures is given as a value."]}, "run_times": {"this_property": ["r²SCAN+U single point, 16 runs (spin-polarised): from 9 s (20 atoms, 36 k-points) to 22 s (40 atoms, 16 k-points) on 16 vCPUs (AMD EPYC), summing to 4.1 min.", "r²SCAN+U single point (20 atoms, 36 k-points, spin-polarised): 20 s on 4 vCPUs (AMD EPYC).", "UppASD, classical Heisenberg Monte Carlo temperature scan with the model's ground state (4 spins and 32 couplings per cell, supercells of some thousands of spins): 24 s on 16 vCPUs (AMD EPYC).", "Together these used 73 vCPU-minutes."]}}